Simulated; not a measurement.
{"formula": "K2InNpBr6", "space_group": "P2_1/c", "property": "Mössbauer parameters", "of": {"nucleus": "237Np"}, "method": {"name": "r²SCAN", "program": "dft", "known_error": "In our tests its isomer shifts missed 6 measured ones by 6 mm/s on average, of a range of 92."}, "notes": ["The parameters are for atoms at rest. They are calculated with harder PAW data than usual. Velocities are for the γ ray of 59.54 keV. They are calculated without the U, on the structure and in the magnetic order that r²SCAN+U gave. The coupling is eQVzz, for the ground level's tabulated quadrupole moment Q of +3886 mb (Stone, IAEA, INDC(NDS)-0833, 2021).", "The isomer shift is against NpAl₂, from the density at the nucleus by a straight line that is fitted to the measured shifts of 6 sites. So few sites, of which only one is in a metal, make the known error itself unsure. The one of Np(VI) was missed by 16 mm/s when it was left out of the fit. We haven't compared this nucleus's calculated couplings with measured ones.", "Spin–orbit coupling is left out, which can move the gradients at and beside In and Np. In our tests it moved some heavy elements' by next to nothing, and Bi's in Bi₂Se₃ by over half.", "The gradients are those of the magnetic state, whose order, uneven filling of the orbitals or slight distortion can give a site a gradient or an asymmetry that the structure's symmetry forbids.", "The remaining notes are on the crystal's structure and ground state.", "The ground state's moments on neptunium are the spins alone, without the orbital moments that spin–orbit coupling brings. The real moments on neptunium, and their order, may be quite different, or they may vanish.", "r²SCAN+U can choose the wrong magnetic order, or give one to a crystal that really has none."], "caution": "The crystal's structure or ground state is in some doubt; see the notes after the results.", "values": {"sites": {"Np": {"isomer_shift_mm_per_s": 29, "quadrupole_coupling_mm_per_s": null}}}, "structure": {"cell": {"a": 7.738, "b": 8.555, "c": 13.351, "beta": 122.49}, "sites": [["K", "4e", 0.2044, 0.0912, 0.7435], ["In", "2a", 0, 0, 0], ["Np", "2d", 0.5, 0, 0.5], ["Br", "4e", 0.1332, 0.174, 0.4376], ["Br", "4e", 0.2639, 0.7105, 0.4227], ["Br", "4e", 0.4102, 0.0641, 0.2627]], "relaxed_in": "r²SCAN+U (U = 1 eV on Np)", "starting_structure": "a calculated one from the Alexandria database"}, "ground_state": {"method": "r²SCAN+U", "program": "dft", "energy_above_hull_meV_per_atom": 38, "magnetic_order": "ferromagnetic", "kind_of_order_is_decided_in_this_method": false}, "notes_on_the_results": {"notes": ["At Np the calculation gives a quadrupole coupling eQVzz of −15.03 mm/s, from Vzz = −7.68 at 44° to its shortest bond (to Br) and η = 0.24, with Vzz in 10²¹ V/m².", "No quadrupole coupling is given as a value, since the f shell may be partly filled, and this calculation can't be relied on for which of its orbitals are filled.", "No hyperfine field is given, since at Np it usually comes mostly from the 5f electrons' orbital moment, which needs spin–orbit coupling.", "The remaining notes are on the crystal's structure and ground state.", "The magnetic order is undecided, since the lowest states are too close to rank with confidence. The spins lie 7.7 Å or more apart and hardly couple, so they would be paramagnetic at all but the lowest temperatures.", "The electrons with a U may settle in several states, and this is the lowest that a search found in this cell."]}, "run_times": {"this_property": ["r²SCAN single point (20 atoms, 12 k-points, spin-polarised): 1.7 min on 4 vCPUs (Intel Xeon).", "r²SCAN single point (20 atoms, 60 k-points, spin-polarised): 37 s on 16 vCPUs (AMD EPYC).", "r²SCAN single point with electric field gradients (20 atoms, 60 k-points, spin-polarised, 800 eV cutoff): 3.8 min on 16 vCPUs (Intel Xeon).", "Together these used 77 vCPU-minutes."]}}